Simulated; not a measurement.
{"material": "amorphous Si₈₅Ca₁₅ oxide", "family": "silicate glasses and oxynitrides", "design": {"base": "Si", "second": "Ca", "second_percent": 15, "third": null, "third_percent": 0, "fourth": null, "fourth_percent": 0, "nitrogen": 0}, "nominal_atomic_percent": {"Ca": 5.26, "O": 64.91, "Si": 29.82}, "method": "One cell of this glass, which learned potentials quenched from the melt and DFT then relaxed. One cell's values scatter about the glass's. Springs kept the hot anions from pairing. So fast a quench leaves more disorder than a real glass has, and the composition may really crystallise or unmix. VASP then calculated the cells in r²SCAN+rVV10 at one k-point, without spin. A cell counts as relaxed if no force is over 0.15 eV/Å. A learned potential proposes how the ions follow a strain or a field, and directions in which it slides are pinned. That can leave one cell's modulus a fifth too high. The moduli are Voigt's averages, an upper bound. Neighbours are counted within 1.32 times the cation's usual distance to its three nearest anions, and their means are over the cations. The mean bond length averages each kind of bond's median. The formation energy is from the elements' crystals and molecules, whose runs had their own cutoff and k-meshes, with no correction. The electrons' responses are plain r²SCAN's. The spectrum is of independent electrons on a finer mesh, with the empty bands raised by HSE06's shift. Tauc's line is fitted where α is 30,000 to 200,000 per cm, and no gap is given where it ends well below the cells' lowest transitions. The index is at 633 nm, from ε∞ in a finite field, with that spectrum's dispersion.", "check_against_measurements": {"summary": "Against measurements on dense films and bulk glasses of oxides and oxynitrides, this method's mean error, and its root-mean-square error in a change, were: density 1% low and 5% (45 cases); Young's modulus 18% low and 21% (29 cases); index 1% high and 3% (34 cases); dielectric constant κ 3% low and 37% (76 cases); Tauc gap 13% low and 23% (31 cases, and 1 with no value). Over amorphous materials of all sorts, they were 1% high and 2% for 50 bond lengths, and 1% high and 13% for 53 coordination numbers. No formation energy or thermal conductivity was compared.", "properties": {"density": {"bar": "met", "least_change_taken_as_resolved": "12%"}, "Young's modulus": {"bar": "missed, with an error in a change of 21% (23% among films), against a bar of 11% and 64% for predicting no change", "least_change_taken_as_resolved": "26%"}, "refractive index": {"bar": "missed, with an error in a change of 4.1% among films, against a bar of 3.5% and 19% for predicting no change", "least_change_taken_as_resolved": "7%"}, "dielectric constant κ": {"bar": "missed, with an error in a change of 37% (45% among films), against a bar of 15% and 90% for predicting no change", "least_change_taken_as_resolved": "45%"}, "Tauc gap": {"bar": "missed, with an error in a change of 23%, against a bar of 9% and 39% for predicting no change", "least_change_taken_as_resolved": "26%"}, "mean bond length": {"bar": "missed, with an error in a change of 2.7% among films, against a bar of 2% and 22% for predicting no change", "least_change_taken_as_resolved": "4%"}, "mean coordination number": {"bar": "missed, with an error in a change of 13% (15% among films), against a bar of 10% and 69% for predicting no change", "least_change_taken_as_resolved": "17%"}}}, "atoms_in_the_cell": {"Ca": 5, "O": 65, "Si": 30}, "density_g_per_cm3": 2.29, "youngs_modulus_gpa": 65.194, "mean_coordination": 4.229, "mean_bond_length_angstrom": 1.763, "formation_energy_ev_per_atom": -3.029, "bulk_modulus_gpa": 34.804, "shear_modulus_gpa": 27.443, "failures": [], "structure_from_the_learned_potential": {"cubic_cell_side_angstrom": 11.474, "positions_angstrom": {"Ca": [[8.487, 4.571, 6.425], [0.072, 5.253, 7.265], [9.122, 11.406, 1.441], [4.573, 3.24, 6.162], [9.094, 3.487, 2.134]], "O": [[6.508, 4.9, 1.002], [3.345, 6.966, 10.343], [9.931, 6.261, 5.89], [5.09, 5.265, 3.345], [8.985, 10.456, 6.015], [10.622, 8.942, 1.596], [2.218, 11.208, 8.627], [10.359, 3.229, 6.586], [3.053, 8.611, 8.326], [4.806, 1.245, 6.848], [7.298, 7.02, 11.171], [9.256, 4.561, 4.043], [5.982, 8.861, 1.172], [9.606, 2.578, 9.688], [0.28, 0.962, 10.076], [1.271, 0.408, 3.151], [7.618, 10.484, 3.793], [9.598, 8.853, 4.044], [8.087, 9.51, 11.272], [10.168, 11.278, 3.619], [8.342, 1.457, 2.744], [5.785, 10.458, 5.818], [1.603, 5.641, 0.414], [9.376, 5.007, 8.482], [11.083, 2.355, 3.177], [0.804, 1.798, 7.692], [1.854, 3.797, 3.059], [3.379, 9.271, 1.539], [4.836, 10.535, 8.337], [6.719, 3.349, 3.05], [8.3, 7.914, 1.949], [4.494, 6.313, 8.156], [2.723, 4.201, 5.548], [10.45, 6.673, 3.107], [5.102, 10.321, 3.218], [4.677, 2.046, 10.872], [4.658, 7.804, 3.238], [4.507, 3.655, 8.601], [3.414, 9.977, 10.532], [11.134, 4.539, 10.376], [10.774, 6.758, 0.248], [3.921, 6.212, 1.294], [6.307, 5.109, 9.76], [10.124, 1.778, 0.669], [8.588, 4.622, 11.056], [9.389, 0.023, 10.556], [1.328, 8.512, 0.06], [3.539, 4.367, 10.859], [0.405, 5.192, 4.724], [8.835, 9.928, 8.573], [2.495, 2.245, 9.555], [9.823, 0.779, 7.587], [1.772, 6.253, 8.26], [4.5, 3.277, 1.72], [10.502, 9.053, 10.42], [11.426, 1.004, 5.469], [6.057, 1.059, 4.162], [7.178, 0.206, 7.605], [1.341, 2.139, 1.167], [11.203, 4.326, 1.5], [3.529, 0.846, 1.597], [2.615, 6.181, 3.697], [6.273, 4.651, 7.056], [6.094, 1.249, 1.488], [1.539, 10.956, 0.711]], "Si": [[11.218, 8.316, 0.192], [2.446, 9.665, 0.292], [0.662, 3.174, 2.21], [10.907, 1.779, 6.827], [7.155, 5.413, 11.07], [3.12, 5.813, 11.418], [4.657, 1.831, 0.994], [8.68, 11.125, 7.458], [5.662, 4.271, 2.227], [5.451, 5.024, 8.365], [3.384, 10.083, 8.898], [9.102, 10.312, 4.448], [5.593, 11.415, 7.179], [10.319, 5.686, 4.453], [7.395, 8.293, 0.66], [3.8, 3.076, 9.938], [9.753, 8.032, 2.678], [1.919, 0.712, 1.675], [3.083, 7.001, 8.694], [6.108, 10.902, 4.323], [10.294, 1.424, 10.599], [0.071, 5.33, 0.231], [4.796, 9.073, 2.261], [1.935, 4.821, 4.348], [1.475, 1.137, 8.983], [3.984, 6.385, 2.912], [11.372, 0.906, 3.895], [9.621, 4.207, 9.799], [6.81, 1.723, 2.892], [9.194, 9.948, 10.125]]}}, "structure_relaxed_by_dft": {"cubic_cell_side_angstrom": 11.473, "positions_angstrom": {"Ca": [[8.479, 4.586, 6.419], [0.054, 5.279, 7.265], [9.101, 11.411, 1.442], [4.559, 3.23, 6.168], [9.096, 3.491, 2.134]], "O": [[6.49, 4.893, 0.987], [3.357, 6.959, 10.337], [9.928, 6.269, 5.884], [5.093, 5.267, 3.342], [8.976, 10.472, 6.008], [10.616, 8.942, 1.599], [2.213, 11.203, 8.629], [10.359, 3.243, 6.59], [3.057, 8.603, 8.321], [4.816, 1.252, 6.865], [7.291, 7.015, 11.169], [9.253, 4.555, 4.044], [5.978, 8.864, 1.173], [9.596, 2.577, 9.685], [0.27, 0.957, 10.073], [1.275, 0.418, 3.146], [7.616, 10.488, 3.782], [9.589, 8.849, 4.047], [8.095, 9.501, 11.275], [10.169, 11.278, 3.616], [8.36, 1.468, 2.768], [5.788, 10.464, 5.822], [1.602, 5.639, 0.403], [9.37, 5.014, 8.476], [11.08, 2.359, 3.17], [0.809, 1.804, 7.695], [1.851, 3.803, 3.051], [3.375, 9.275, 1.544], [4.834, 10.533, 8.341], [6.726, 3.354, 3.044], [8.297, 7.9, 1.949], [4.494, 6.302, 8.148], [2.722, 4.197, 5.545], [10.451, 6.668, 3.107], [5.101, 10.333, 3.218], [4.699, 2.045, 10.871], [4.662, 7.808, 3.24], [4.496, 3.648, 8.601], [3.412, 9.968, 10.53], [11.134, 4.535, 10.367], [10.766, 6.756, 0.242], [3.916, 6.214, 1.298], [6.305, 5.093, 9.749], [10.116, 1.778, 0.676], [8.588, 4.624, 11.052], [9.38, 0.026, 10.555], [1.33, 8.502, 0.066], [3.548, 4.36, 10.867], [0.404, 5.187, 4.728], [8.845, 9.924, 8.567], [2.493, 2.231, 9.581], [9.829, 0.783, 7.586], [1.777, 6.235, 8.266], [4.498, 3.264, 1.731], [10.508, 9.058, 10.418], [11.423, 1.021, 5.465], [6.065, 1.071, 4.176], [7.18, 0.204, 7.619], [1.343, 2.145, 1.155], [11.197, 4.33, 1.495], [3.536, 0.835, 1.589], [2.614, 6.182, 3.698], [6.264, 4.623, 7.044], [6.113, 1.246, 1.496], [1.534, 10.959, 0.7]], "Si": [[11.216, 8.316, 0.195], [2.443, 9.662, 0.294], [0.66, 3.176, 2.202], [10.909, 1.789, 6.828], [7.151, 5.409, 11.061], [3.123, 5.809, 11.417], [4.67, 1.82, 0.998], [8.684, 11.127, 7.459], [5.661, 4.267, 2.224], [5.447, 5.009, 8.356], [3.382, 10.078, 8.898], [9.099, 10.312, 4.443], [5.598, 11.413, 7.188], [10.319, 5.681, 4.451], [7.389, 8.291, 0.661], [3.802, 3.066, 9.946], [9.749, 8.028, 2.681], [1.922, 0.714, 1.666], [3.089, 6.995, 8.691], [6.107, 10.908, 4.325], [10.285, 1.425, 10.602], [0.068, 5.329, 0.226], [4.794, 9.081, 2.266], [1.934, 4.822, 4.344], [1.471, 1.133, 8.99], [3.987, 6.389, 2.916], [11.37, 0.911, 3.889], [9.618, 4.205, 9.792], [6.823, 1.729, 2.904], [9.195, 9.949, 10.125]]}}, "run_times": ["melt and quench on the learned potential PET-MAD-S 1.6 (with VASP's single points, to correct its pressure), 6 runs (100 to 102 atoms): 6,552 to 7,205 s each on 4 vCPUs (AMD EPYC).", "r²SCAN+rVV10 relaxation in VASP, 6 runs (100 to 102 atoms): 308 to 708 s each on 16 vCPUs (AMD EPYC, Intel Xeon).", "r²SCAN response to a field in VASP, 4 runs (100 to 102 atoms): 1,698 to 2,013 s each on 16 vCPUs (AMD EPYC).", "r²SCAN response to a field in VASP (again, by damped steps, as the Born charges had missed their sum rule), 2 runs (100 atoms): 1,544 to 1,910 s each on 16 vCPUs (AMD EPYC).", "r²SCAN+rVV10 force constants in VASP, 4 runs (100 to 102 atoms): 508 to 646 s each on 16 vCPUs (AMD EPYC).", "r²SCAN+rVV10 elastic constants in VASP, with no result: 2,038 s on 16 vCPUs (AMD EPYC).", "HSE06 levels in VASP, 4 runs (100 to 102 atoms): 149 to 241 s each on 16 vCPUs (AMD EPYC).", "r²SCAN optical spectrum in VASP, 4 runs (100 to 102 atoms): 466 to 881 s each on 16 vCPUs (AMD EPYC).", "r²SCAN+rVV10 elastic constants in VASP, 5 runs (100 to 102 atoms): 724 to 1,412 s each on 16 vCPUs (AMD EPYC, Intel Xeon)."]}